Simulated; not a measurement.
{"formula": "Ni2Be4Si", "space_group": "P6_3mc", "property": "Bader charges", "method": {"name": "r²SCAN, with Bader's analysis of the density", "program": "our DFT code", "known_error": "In our tests on over 100 crystals, our DFT code's and VASP's mean charges of an element differed by 0.01 e in the median, and by about 0.3 e at most, in perchlorates, where our DFT code's match a calculation with all the electrons."}, "notes": ["Sites are numbered by element in the order of the structure's list, and are given only where an element's atoms differ by 0.05 e or more.", "A Bader charge is not an oxidation state: in a salt it's usually smaller, and in an alloy it also counts how the atoms share the space.", "Our own script averages the atoms' charges, and gives any maximum of the density on a bond between two like atoms of a non-metal or metalloid to those atoms.", "Electrons between the atoms, as in an electride, count as an atom's unless the density has a maximum there."], "structure": {"cell": {"a": 4.097, "c": 8.459}, "sites": [["Ni", "2a", 0, 0, 0], ["Ni", "2b", "1/3", "2/3", 0.1357], ["Be", "2a", 0, 0, 0.2491], ["Be", "6c", 0.4999, 0.5001, 0.8785], ["Si", "2b", "1/3", "2/3", 0.6247]], "relaxed_in": "r²SCAN", "starting_structure": "a calculated one from the Alexandria database"}, "values": {"mean_charges_e": {"Ni": -1.71, "Be": 1.52, "Si": -0.52}, "charges_of_unlike_sites_e": {"Ni1": -2.56, "Ni2": -0.87, "Be1": 1.58, "Be2": 1.49}, "mean_basin_volumes_Å3": {"Ni": 15.8, "Be": 2.1, "Si": 14.5}, "electrons_outside_the_atoms_per_formula_unit": 2.12}, "ground_state": {"method": "r²SCAN", "program": "our DFT code", "energy_above_hull_meV_per_atom": 3, "magnetic_order": "none"}, "notes_on_the_results": {"notes": ["The density has maxima away from the nuclei, whose 2.12 electrons per formula unit belong to no atom.", "The basins leave out 11% of the cell, where the density is under 0.001 electrons per bohr³ or belongs to no atom."]}, "run_times": {"this_property": ["Our DFT code, r²SCAN single point with Bader charges (14 atoms, 864 k-points): 1.7 min on 4 vCPUs (Intel Xeon)."]}}